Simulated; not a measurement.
{"formula": "Rb2UHfS6", "space_group": "R-3m", "property": "Bader charges", "method": {"name": "r²SCAN+rVV10, with Bader's analysis of the density", "program": "our DFT code", "known_error": "In our tests on over 100 crystals, our DFT code's and VASP's mean charges of an element differed by 0.01 e in the median, and by about 0.3 e at most, in perchlorates, where our DFT code's match a calculation with all the electrons."}, "notes": ["Sites are numbered by element in the order of the structure's list, and are given only where an element's atoms differ by 0.05 e or more.", "A Bader charge is not an oxidation state: in a salt it's usually smaller, and in an alloy it also counts how the atoms share the space.", "Our own script averages the atoms' charges, and gives any maximum of the density on a bond between two like atoms of a non-metal or metalloid to those atoms.", "The values leave out spin–orbit coupling.", "The remaining notes are on the crystal's structure and ground state.", "The ground state's two gaps alone don't show whether spin–orbit coupling has inverted the bands.", "With spin–orbit coupling a gap in r²SCAN+rVV10 is usually too narrow, unless the bands are inverted, so it needn't be nearer the real one than the gap without."], "caution": "The crystal's structure or ground state is in some doubt; see the notes after the results.", "structure": {"cell": {"a": 7.196, "c": 36.531}, "sites": [["Rb", "6c", 0, 0, 0.1256], ["Rb", "6c", 0, 0, 0.2885], ["U", "3a", 0, 0, 0], ["U", "3b", 0, 0, 0.5], ["Hf", "6c", 0, 0, 0.4099], ["S", "18h", 0.1574, 0.8426, 0.4554], ["S", "18h", 0.1647, 0.8353, 0.0404]], "relaxed_in": "r²SCAN+rVV10", "starting_structure": "a calculated one from the Alexandria database"}, "values": {"mean_charges_e": {"Rb": 0.85, "U": 2.16, "Hf": 2.22, "S": -1.01}, "charges_of_unlike_sites_e": {"U1": 2.2, "U2": 2.13}, "mean_basin_volumes_Å3": {"Rb": 28.0, "U": 17.2, "Hf": 12.2, "S": 31.3}}, "ground_state": {"method": "r²SCAN+rVV10", "program": "our DFT code", "energy_above_hull_meV_per_atom": 43, "magnetic_order": "none"}, "notes_on_the_results": {"notes": ["The remaining notes are on the crystal's structure and ground state.", "In r²SCAN+rVV10, a gap as narrow as this crystal's is often half the real one, or less."]}, "run_times": {"this_property": ["Our DFT code, r²SCAN+rVV10 single point with Bader charges (20 atoms, 81 k-points): 31 s on 16 vCPUs (Intel Xeon)."]}}